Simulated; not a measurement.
{"formula": "SrZrO3", "space_group": "I4/mcm", "property": "point defect", "of": {"defect": "Fe on Zr's site"}, "method": {"name": "HSE06 supercell at one k-point, with the atoms held where r²SCAN left them after a search in PBEsol, and corrected for its size", "program": "VASP 6.6.1, with our DFT code for the band gap and the permittivities, and pydefect 0.10.1 for the correction", "known_error": "Twelve levels of V to Ni in five semiconductors, none an oxide or halide, lay 0.2 eV too near the valence band on average and up to 0.75."}, "notes": ["Charges from +4 to −4 were calculated, in a supercell of 60 atoms whose images lie 10.0 Å apart. There, at one mean-value k-point, away from Γ, VASP relaxed 44 defect structures with PBEsol, and then, with r²SCAN, the best at each charge that the defect held. A relaxation stops, often at its first step in the second functional, once it is predicted to gain under 4 meV more in the first or 8 meV in the second, and that gain is counted. One that runs out of steps may have up to 50 meV left. The size correction (after Kumagai and Oba) uses a static permittivity of 30 to 52 by axis.", "Only the nearest neighbours are listed, so longer bonds may be left out.", "The remaining notes are on the crystal's structure and ground state.", "A real form can lie above another if it is made at high pressure or temperature. DFT can also misrank two forms, as r²SCAN puts rutile above anatase, and hcp Co above bcc.", "The gap in r²SCAN is typically 20 to 30% too narrow, by our tests."], "caution": "Some of these results are doubtful; see the notes after them.", "values": {"host_band_gap_eV": 5.22, "stable_charges": [3, 2, 1, 0, -1, -2], "transition_levels": [{"charges": "+3/+2", "above_valence_band_eV": 0.18, "below_conduction_band_eV": 5.05}, {"charges": "+2/+1", "above_valence_band_eV": 0.49, "below_conduction_band_eV": 4.73}, {"charges": "+1/0", "above_valence_band_eV": 1.05, "below_conduction_band_eV": 4.17}, {"charges": "0/-1", "above_valence_band_eV": 1.24, "below_conduction_band_eV": 3.98}, {"charges": "-1/-2", "above_valence_band_eV": 3.7, "below_conduction_band_eV": 1.53}]}, "structure": {"cell": {"a": 5.771, "c": 8.358}, "sites": [["Sr", "4b", 0, 0.5, 0.25], ["Zr", "4c", 0, 0, 0], ["O", "4a", 0, 0, 0.25], ["O", "8h", 0.192, 0.692, 0]], "relaxed_in": "r²SCAN", "starting_structure": "a calculated one from the Materials Project"}, "ground_state": {"method": "r²SCAN", "program": "our DFT code", "energy_above_hull_meV_per_atom": 10, "magnetic_order": "none"}, "notes_on_the_results": {"notes": ["The perfect crystal gains by a distortion that a defect or a carrier set off in another calculation, so it is probably unstable at 0 K, and these numbers are for the undistorted form.", "VASP then ran HSE06 on eight of the defect's structures and on the perfect cell, with the atoms held. Those are the states that were stable in r²SCAN or might become so, and the hybrid hasn't tested any other charge. The valence-band top is the perfect cell's highest level, moved by r²SCAN's step from its k-point to the true top, and the gap of 5.2 eV is HSE06's by our DFT code.", "As the Fermi level rises through the gap, the defect's charge goes from +3 to +2, then +1, then 0, then −1, then −2. (+3/+2) lies 0.18 eV above the valence-band top and 5.05 eV below the conduction-band bottom. (+2/+1) lies 0.49 eV above the valence-band top and 4.73 eV below the conduction-band bottom. (+1/0) lies 1.05 eV above the valence-band top and 4.17 eV below the conduction-band bottom. (0/−1) lies 1.24 eV above the valence-band top and 3.98 eV below the conduction-band bottom. (−1/−2) lies 3.70 eV above the valence-band top and 1.53 eV below the conduction-band bottom.", "Counting from the valence-band top, the study from r²SCAN's energies, in the same gap, has (+3/+2) at 0.67 eV; (+2/+1) at 0.86 eV; (+1/0) at 1.79 eV; (0/−1) at 1.95 eV; (−1/−2) at 4.00 eV. Not all of that study's levels are settled.", "At a charge of −2, with four unpaired electrons and 93% of the atoms' spin on one Fe, it has 6 O at 2.09 to 2.14 Å, where Zr had 6 O at 2.09 Å. At a charge of −1, with five unpaired electrons and 87% of the atoms' spin on one Fe, it has 6 O at 2.05 Å, where Zr had 6 O at 2.09 Å. At a charge of 0, with four unpaired electrons and 91% of the atoms' spin on one Fe, it has 6 O at 1.89 to 2.12 Å, where Zr had 6 O at 2.09 Å. At a charge of +1, with three unpaired electrons and 92% of the atoms' spin on one Fe, it has 6 O at 1.87 to 1.96 Å, where Zr had 6 O at 2.09 Å. At a charge of +2, with four unpaired electrons and 69% of the atoms' spin on one Fe, it has 6 O at 1.85 to 1.95 Å, where Zr had 6 O at 2.09 Å.", "In HSE06 some of the charge is in a band at a charge of −3, so that state is left out.", "At a charge of +4, HSE06 leaves a force of 1.3 eV/Å, net of any in the perfect cell, on an atom of a localised state that misses being stable by 0.40 eV, so that state might gain up to some tenths of an eV by relaxing.", "Where Fe has a partly filled d or f shell, its levels are less sure, since its structures and spins are r²SCAN's, and a hybrid too can misplace such a shell. That near the valence-band top, and at so high a charge, (+3/+2) may not lie in the gap at all, given the error of the correction for the cell's size.", "These further numbers aren't settled. A state at a charge of −3 isn't counted, since some of the charge is in a band. If it is counted, then by HSE06's own states, at +4, +3, +2, +1, 0, −1, −2 and −3, (−2/−3) lies 0.01 eV below the conduction-band bottom. The energy of so spread an electron depends on the cell. At its one k-point, the perfect crystal's lowest empty level lies 0.40 eV above the conduction-band bottom, and the electron gains up to 0.16 eV by exchange with itself.", "The charge 0 is stable by only 0.09 eV, which is within this method's error, so it may not be stable at all. In the study in r²SCAN, the last hole at a charge of +3 is bound hardly more deeply, if at all, than one that traps itself in the perfect crystal, which gains 0.56 eV with its self-interaction avoided. So it may belong or pass to the host, and that charge may not be stable. HSE06 often makes so wide a gap too narrow, by a few tenths of an eV or, in the widest, by over 2 eV, so levels may lie further from one edge or both than is given, and one just inside the true gap may be missed.", "The remaining notes are on the crystal's structure and ground state.", "The crystal lies 10 meV per atom above another structure of this formula, a measured one (COD 1528398) in space group Pnma."]}, "run_times": {"this_property": ["Our DFT code, r²SCAN single point (10 atoms, 75 k-points): 4 s on 4 vCPUs (AMD EPYC).", "Our DFT code, HSE06 single point with band energies (10 atoms, 75 k-points, bands at 3 k-points): 31 s on 16 vCPUs (AMD EPYC).", "Our DFT code, r²SCAN single point with band energies (10 atoms, 5×5×5 k-mesh, bands at 4 k-points): 5 s on 4 vCPUs (AMD EPYC).", "Our DFT code, r²SCAN DFPT Γ-point phonons, permittivity and Born charges with their ground state (10 atoms, 75 k-points, further k-points of its own for the field's response): 15 s on 16 vCPUs (AMD EPYC).", "pydefect, finite-size charge corrections, 55 runs: 2 to 3 s each on 4 vCPUs (AMD EPYC), summing to 2.0 min.", "Its runs, timed or not, include those on the perfect crystal, and the semilocal search for the defect's structures."]}}